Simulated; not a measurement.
{"formula": "Ni5SbTe2", "space_group": "I4/mmm", "property": "optical response and colour of a metal", "method": {"name": "r²SCAN+rVV10", "program": "dft", "known_error": "In our tests on 21 metals, its reflectance near 633 nm missed the measured one by 4 percentage points in the median, but by 19 to 28 in copper, TiN and AuAl₂, and in an earlier test by 38 in VN."}, "notes": ["The spectrum is that of independent particles, without local fields or spin–orbit coupling. The free electrons' damping isn't calculated, but taken as 0.1 eV. The transitions between bands are smeared by 0.1 eV, and their lifetimes, which would smooth peaks and dips, are left out.", "A reflectance is a flat surface's at normal incidence, and the colour is that of its mirror reflection in daylight. They and ε are means over polarisations. The film is free-standing and has that mean ε, and the sunlight is AM1.5G. The sphere is far smaller than the wavelength, and a value for a range is a mean over photon energy.", "Local fields would change ε most for light polarised perpendicular to its layers.", "The lowest plasmon is taken as the first energy at which ε₁ rises through zero with an ε₂ under 2, or under 5 if that zero is sharp. The strongest peak of energy loss can lie far higher. Over 8 eV ε₁ often grazes zero, so the plasmon can be many eV wide, and another zero could have counted. Its energy hasn't been tested against measurement."], "structure": {"cell": {"a": 3.775, "c": 18.958}, "sites": [["Ni", "2a", 0, 0, 0], ["Ni", "8g", 0, 0.5, 0.0918], ["Sb", "2b", 0, 0, 0.5], ["Te", "4e", 0, 0, 0.177]], "relaxed_in": "r²SCAN+rVV10", "starting_structure": "a calculated one from the Alexandria database"}, "values": {"unscreened_plasma_energy_of_free_electrons_eV": 3.81, "least_unscreened_plasma_energy_over_polarisations_eV": 1.58, "polarisation_of_plasmon_and_onset": "across c", "lowest_plasmon_eV": 17.07, "interband_onset_eV": null, "reflectance_percent": {"450 nm": 37, "550 nm": 58, "633 nm": 62, "650 nm": 63}, "permittivity_at_633_nm": {"ε1": -8.1, "ε2": 16}, "interband_ε2": {"0.5 eV": 28, "0.75 eV": 35, "1 eV": 29, "1.25 eV": 30, "1.5 eV": 29, "2 eV": 15, "3 eV": 6.5, "5 eV": 6.9}, "plasmonic_quality_−ε1/ε2_at_633_nm": 0.51, "colour_CIELAB": {"L*": 80, "a*": -2, "b*": 19, "C*": 20}, "sunlight_absorbed_by_an_opaque_piece_percent": 42, "daylight_through_a_10_nm_film_percent": 36, "width_of_hyperbolic_range_eV": 0.0, "absorption_of_a_small_sphere_in_water_um2_per_um3": {"400 to 700 nm": 26, "700 to 1350 nm": 4.8}, "mean_interband_ε2_from_800_to_2500_nm": 31}, "ground_state": {"method": "r²SCAN+rVV10", "program": "dft", "energy_above_hull_meV_per_atom": 0, "magnetic_order": "none"}, "notes_on_the_results": {"notes": ["The free electrons' plasma energy is 3.81 eV (4.5 across c and 1.6 along c). The plasmon is given for light polarised across c, where the crystal conducts best. That polarisation's ε₁ first rises through zero at 3.59 eV, but with an ε₂ of 5.5 that is too damped to count as a plasmon. The lowest zero that is sharp, or has little loss, is the plasmon at 17.07 eV.", "Up to 8 eV, the mean ε₂ of the transitions between bands has a local peak of 8.4 at 4.7 eV. For light polarised across c, the ε₂ of the transitions between bands is already over 1 at 0.3 eV, the lowest energy that is looked at, so no onset is given. A clear window, in which it stays under 1 just above the plasmon, is looked for only where the plasmon lies under 5 eV.", "At 633 nm, depending on the polarisation, it reflects 61% across c and 64% along c, a contrast of 3 points.", "Between 0.5 and 5 eV, a small sphere of it in water absorbs with its most prominent peak at 3.56 eV, where its cross-section for each volume is 39 μm² per μm³ and ε is −0.19 + 5.7i for the polarisation that absorbs most. By 5 eV that cross-section has risen further, to 60. The sphere's plasmon needs ε₁ near −3.5 and a small ε₂.", "From 0.38 eV to 1.58 eV, ε₁ is negative for one polarisation and positive for another, and that is the widest of several such stretches. But to count as hyperbolic it has to be larger in size than ε₂ in both, and no such range is 0.05 eV wide. Within that stretch it comes nearest at 0.54 eV, where ε is −31 + 47i across c and 12 + 19i along c."]}, "run_times": {"this_property": ["r²SCAN+rVV10 single point with independent-particle optics (8 atoms, 512 k-points, 138 bands, k·p interpolation between the k-points): 74 s on 4 vCPUs (AMD EPYC)."]}}